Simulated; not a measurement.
{"formula": "Li8Nb2O9", "space_group": "P-1", "property": "orbital make-up of the electronic states", "method": {"name": "r²SCAN, with Löwdin's projections of the states", "program": "our DFT code", "known_error": "In our tests on 61 crystals, our DFT code and VASP agreed within 0.05 eV on a centre and 1 point on a share nine times in ten, but another choice of orbitals often changes a share by 10 to 60% of itself, and typically moves a centre by 0.1 eV, or by 0.3 for an early metal's d and 0.7 for a metal's p."}, "notes": ["Our DFT code projects the states on free atoms' orbitals, made orthogonal by Löwdin's method, and our own script averages over energy, so counts and shares are approximate.", "A shell's centre is the mean energy of the middle 80% of its filled states, over all its element's atoms, and its marks are the means around their 10% and 90% points. Its count includes its share of the bonds, so a formally empty shell has one too.", "What a shell has below the lowest energy that is counted, as in the 2s bands of N, O and F, is left out, so its count can be short.", "Energies are from the valence-band top, and states are counted down to −12 eV. A shell may have gaps between its marks, so its centre is a mean and needn't be a level. Weight in a distant band can pull a mark far out, and the centre too.", "The shares of the highest filled and the lowest empty state are means over any states that are degenerate with them. Those within 0.3 eV can differ, since a flatter band nearby can outweigh that state.", "The rest of the states lies in shells that aren't named, such as most elements' outer s, or in no orbital, as between the atoms. Most metals' empty p shells aren't projected on, so their neighbours' counts and shares take in part of that weight.", "The remaining notes are on the crystal's structure and ground state.", "In a wide-gap oxide of Ti, V, Nb, Ta, Mo or W, the gap in r²SCAN is typically 0 to 15% below the measured edge of absorption, by our tests."], "structure": {"cell": {"a": 5.845, "b": 8.763, "c": 15.144, "alpha": 87.15, "beta": 79.16, "gamma": 70.65}, "sites": [["Li", "2i", 0.0216, 0.1257, 0.0429], ["Li", "2i", 0.0672, 0.6216, 0.462], ["Li", "2i", 0.0913, 0.8776, 0.7368], ["Li", "2i", 0.0957, 0.4083, 0.1429], ["Li", "2i", 0.1705, 0.6239, 0.2383], ["Li", "2i", 0.1751, 0.8702, 0.5372], ["Li", "2i", 0.2056, 0.3732, 0.9605], ["Li", "2i", 0.2445, 0.909, 0.3459], ["Li", "2i", 0.2856, 0.6274, 0.0498], ["Li", "2i", 0.2897, 0.3758, 0.7625], ["Li", "2i", 0.3297, 0.1289, 0.4456], ["Li", "2i", 0.3684, 0.8394, 0.1599], ["Li", "2i", 0.416, 0.3789, 0.5235], ["Li", "2i", 0.4395, 0.8771, 0.9781], ["Li", "2i", 0.4496, 0.1246, 0.261], ["Li", "2i", 0.4741, 0.6589, 0.6483], ["Nb", "2i", 0.0065, 0.3735, 0.3498], ["Nb", "2i", 0.1413, 0.1245, 0.8565], ["Nb", "2i", 0.2426, 0.1274, 0.6385], ["Nb", "2i", 0.3924, 0.6237, 0.8553], ["O", "2i", 0.0229, 0.3555, 0.8567], ["O", "2i", 0.0367, 0.1369, 0.5546], ["O", "2i", 0.0422, 0.8739, 0.2523], ["O", "2i", 0.1005, 0.6342, 0.9404], ["O", "2i", 0.1034, 0.3764, 0.6574], ["O", "2i", 0.1302, 0.1431, 0.3436], ["O", "2i", 0.1462, 0.8877, 0.0629], ["O", "2i", 0.193, 0.6235, 0.7494], ["O", "2i", 0.2053, 0.3842, 0.4365], ["O", "2i", 0.2638, 0.8731, 0.8429], ["O", "2i", 0.2775, 0.6142, 0.5593], ["O", "2i", 0.3094, 0.3725, 0.2471], ["O", "2i", 0.3401, 0.113, 0.9437], ["O", "2i", 0.359, 0.8961, 0.643], ["O", "2i", 0.4217, 0.364, 0.0563], ["O", "2i", 0.4238, 0.1251, 0.7506], ["O", "2i", 0.4747, 0.8575, 0.441], ["O", "2i", 0.4882, 0.6059, 0.1558]], "relaxed_in": "r²SCAN", "starting_structure": "a calculated one from the Materials Project"}, "values": {"filled_shells": {"Nb 4d": {"electrons_per_atom": 2.6, "centre_eV": -3.38, "lower_mark_eV": -4.2, "upper_mark_eV": -2.0}, "O 2p": {"electrons_per_atom": 5.1, "centre_eV": -1.79, "lower_mark_eV": -3.8, "upper_mark_eV": -0.4}}, "shares_within_0.3_eV_of_the_valence_band_top_percent": {"O 2p": 98, "the rest": 2}, "shares_within_0.3_eV_of_the_conduction_band_bottom_percent": {"Nb 4d": 71, "O 2p": 19, "the rest": 9}, "shares_of_the_highest_filled_state_percent": {"O 2p": 99, "the rest": 1}, "shares_of_the_lowest_empty_state_percent": {"Nb 4d": 69, "O 2p": 17, "the rest": 14}}, "ground_state": {"method": "r²SCAN", "program": "our DFT code", "energy_above_hull_meV_per_atom": 0, "magnetic_order": "none"}, "run_times": {"this_property": ["Our DFT code, r²SCAN single point with density of states (76 atoms, 45 k-points, 280-point k-mesh for the density of states): 6.9 min on 16 vCPUs (AMD EPYC)."]}}